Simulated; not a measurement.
{"formula": "Ca2SiS4", "space_group": "Pnma", "property": "point defect", "of": {"defect": "Cl on S's site", "site": ["S", "8d", 0.167, 0.5438, 0.2688]}, "method": {"name": "r²SCAN supercell at one k-point, searched from several starting structures in PBEsol, corrected for its size, and set against HSE06's band edges", "program": "VASP 6.6.1, with our DFT code for the band edges and the permittivity, and pydefect 0.10.1 for the correction"}, "notes": ["The remaining notes are on the crystal's structure and ground state.", "The gap in r²SCAN is typically 20 to 30% too narrow, by our tests."], "caution": "Some of these results are doubtful; see the notes after them.", "values": {"host_band_gap_eV": 4.25, "stable_charges": [1, 0, -1], "transition_levels": [{"charges": "+1/0", "above_valence_band_eV": 2.68, "below_conduction_band_eV": 1.57}, {"charges": "0/-1", "above_valence_band_eV": 3.09, "below_conduction_band_eV": 1.16}], "formation_energy_with_fermi_level_at_valence_band_top_eV": {"+1": -1.12, "0": 1.56, "-1": 4.65}, "formation_energy_with_fermi_level_in_mid_gap_eV": 1.0, "growth_for_these_energies": {"favours_the_defect": "most", "chemical_potentials_from_elements_at_0_K_eV": {"Cl": -2.15, "S": -1.14}, "in_equilibrium_with": ["elemental Si", "solid CaCl₂ from the Materials Project"]}, "unpaired_electrons": {"+1": 0, "0": 1, "-1": 0}, "capture_of_a_carrier": {"charge_before": 0, "captures": "hole", "zero_phonon_line_eV": 2.68, "relaxation_energy_eV": 1.34, "mean_phonon_energy_meV": 29, "huang_rhys_factor": 45.8, "classical_barrier_to_nonradiative_capture_eV": 0.34, "emission_peak_if_radiative_eV": 1.34, "emission_width_at_300_K_eV": 0.65}}, "structure": {"cell": {"a": 13.585, "b": 8.19, "c": 6.218}, "sites": [["Ca", "4a", 0, 0, 0], ["Ca", "4c", 0.227, 0.25, 0.4828], ["Si", "4c", 0.4067, 0.25, 0.9055], ["S", "4c", 0.0532, 0.25, 0.7223], ["S", "4c", 0.4074, 0.25, 0.2455], ["S", "8d", 0.167, 0.5438, 0.2688]], "relaxed_in": "r²SCAN", "starting_structure": "a calculated one from the Materials Project"}, "ground_state": {"method": "r²SCAN", "program": "our DFT code", "energy_above_hull_meV_per_atom": 0, "magnetic_order": "none"}, "notes_on_the_results": {"notes": ["Charges from +1 to −1 were calculated, in a supercell of 56 atoms whose images lie 10.3 Å apart. There, at one mean-value k-point, away from Γ, VASP relaxed 13 defect structures with PBEsol, and then, with r²SCAN, the best at each charge that the defect held. A relaxation stops, often at its first step in the second functional, once it is predicted to gain under 4 meV more in the first or 8 meV in the second, and that gain is counted. One that runs out of steps may have up to 50 meV left. The size correction (after Kumagai and Oba) uses a static permittivity of 7.5 to 8.0 by axis. Of three sites it is on the one that is lowest at a charge of +1, by 0.04 and 0.07 eV in PBEsol. Its other charges were started only there, and on another site its levels may differ.", "Aligned by the mean electrostatic potential, HSE06's valence-band top lies 0.44 eV below r²SCAN's, and its conduction-band bottom 0.26 eV above r²SCAN's, whose gap is 3.55 eV with the supercell's settings. Unless it is said below, a deep level stays put while those edges move, so its depth changes by that edge's shift.", "At a charge of +1, it has 1 Si at 2.28 Å and 3 Ca at 2.99 to 3.04 Å, where S had 1 Si at 2.14 Å and 3 Ca at 2.84 to 2.87 Å. At a charge of 0, with one unpaired electron and 51% of the atoms' spin on one Si, it has 3 Ca at 2.73 to 2.79 Å, where S had 1 Si at 2.14 Å and 3 Ca at 2.84 to 2.87 Å (of which 1 Si is now 3.79 Å away), and lies 0.4 Å off the site, and one Si atom has moved 1.2 Å away from the defect's site. At a charge of −1, it has 3 Ca at 2.72 to 2.78 Å, where S had 1 Si at 2.14 Å and 3 Ca at 2.84 to 2.87 Å (of which 1 Si is now 4.09 Å away), and lies 0.5 Å off the site, and one Si atom has moved 1.5 Å away from the defect's site.", "At a charge of 0 the defect can capture a hole from the valence-band top, which frees 2.68 eV. The atoms then move, by 6.8 amu^½ Å in mass-weighted distance, and give 1.34 eV to phonons, so the emission peaks at 1.34 eV. Of that relaxation, 0.14 eV is the correction for the cell's size, mostly for the ions' polarisation beyond it. The motion and its forces are only those within the cell. By the forces that set off that motion, the phonons' mean energy is 29 meV, and so the Huang–Rhys factor is 46. That makes the band 0.47 eV wide at half its height in the cold, and 0.65 eV at 300 K. The two states' parabolas cross 0.34 eV up, which is the classical barrier to capture without light. Any error in HSE06's gap passes into these energies. Stiff modes rule the phonons' mean energy, so the Huang–Rhys factor is a lower bound. The hole is taken from its band's edge, though by this method it first traps itself in this crystal, by 0.21 eV, which would lower the zero-phonon line by as much. In our tests in GaN, this method's emission peaks were 0.15 to 0.9 eV too low.", "Cl₂ is taken as no richer than at 1000 K and 1 bar, and all else is at 0 K. With the Fermi level less than 1.12 eV above the valence-band top its energy is below zero, so it would form until it had pushed the Fermi level back.", "Only the nearest neighbours are listed, so longer bonds may be left out. HSE06 often makes so wide a gap too narrow, by a few tenths of an eV or, in the widest, by over 2 eV, so levels may lie further from one edge or both than is given, and one just inside the true gap may be missed. The edges' error also passes into the formation energies of charged states, and of those with a shallow or localised carrier.", "The remaining notes are on the crystal's structure and ground state.", "Learned potentials relaxed some other structures of this formula and put them higher, and DFT didn't calculate them, so one may still be lower."], "on_the_method": {"known_error": "Twenty donors' levels were 0.15 eV from measured ones on average, but the seven deeper than 0.1 eV were 0.4 off and the worst 1.4; formation energies were 0.5 eV off for Schottky and Frenkel pairs, nearly all in halides, and a like calculation of neutral oxygen vacancies was 0.8 eV off."}}, "run_times": {"this_property": ["Our DFT code, r²SCAN single point (28 atoms, 18 k-points): 15 s on 4 vCPUs (Intel Xeon 6975P-C).", "Our DFT code, HSE06 single point with band energies (28 atoms, 8 k-points, bands at 1 k-point): 2.2 min on 16 vCPUs (AMD EPYC).", "Our DFT code, r²SCAN single point with band energies (28 atoms, 32 k-points, bands at 4 k-points): 11 s on 16 vCPUs (AMD EPYC).", "Our DFT code, r²SCAN DFPT Γ-point phonons, permittivity and Born charges with their ground state (28 atoms, 18 k-points, further k-points of its own for the field's response): 91 s on 16 vCPUs (AMD EPYC).", "pydefect, finite-size charge corrections, 14 runs: 2 to 3 s each on 4 vCPUs (AMD EPYC), summing to 29 s.", "Its runs, timed or not, include those on the perfect crystal, and any on an element, but not those behind its hull of competing phases."]}}